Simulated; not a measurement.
{"formula": "USnSe3", "space_group": "P2_1/m", "property": "Mössbauer parameters", "of": {"nucleus": "119Sn"}, "method": {"name": "r²SCAN+rVV10", "program": "dft", "known_error": "In our tests its isomer shifts missed 27 measured ones by 0.12 mm/s on average, and its splittings were typically a quarter off, and too large for tin(II)."}, "notes": ["The parameters are for atoms at rest. Velocities are for the γ ray of 23.87 keV. The splitting has the sign of eQVzz, for the excited level's tabulated quadrupole moment Q of −132 mb (Stone, IAEA, INDC(NDS)-0833, 2021).", "The hyperfine field rests on the calculated magnetic order, leaves out its orbital and dipolar parts, and isn't given as a value. At Sb in Pd₂MnSb it was 15% too large (Phys. Rev. C 13, OSTI 7362589).", "The isomer shift is against CaSnO₃ or SnO₂, from the density at the nucleus by a straight line that is fitted to the measured shifts of 27 sites. How well it ranks similar crystals hasn't been tested.", "Spin–orbit coupling is left out, which can move the gradients at and beside U and Sn. In our tests it moved some heavy elements' by next to nothing, and Bi's in Bi₂Se₃ by over half.", "The gradients are those of the magnetic state, whose order, uneven filling of the orbitals or slight distortion can give a site a gradient or an asymmetry that the structure's symmetry forbids.", "The remaining notes are on the crystal's structure and ground state.", "A partly filled 5f shell has several states in r²SCAN, and a calculation can end in one that is up to 0.1 eV per atom above the lowest, with another gap and another ranking of the magnetic orders.", "The ground state's moments on uranium are the spins alone, without the orbital moments that spin–orbit coupling brings. The real moments on uranium, and their order, may be quite different, or they may vanish.", "r²SCAN puts the filled 5f levels of uranium too high and the empty ones too low, so the real gap may be much wider than r²SCAN's.", "r²SCAN+rVV10 can choose the wrong magnetic order, or give one to a crystal that really has none."], "caution": "The crystal's structure or ground state is in some doubt; see the notes after the results.", "values": {"sites": {"Sn": {"isomer_shift_mm_per_s": 3.57, "quadrupole_splitting_mm_per_s": 0.71, "Vzz_1e21_V_per_m2": -8.55, "asymmetry": 0.11, "Vzz_axis": "at 17° to its shortest bond (to Se)", "contact_hyperfine_field_T": null}}}, "structure": {"cell": {"a": 8.231, "b": 4.002, "c": 8.8, "beta": 112.54}, "sites": [["U", "2e", 0.023, 0.25, 0.2386], ["Sn", "2e", 0.5727, 0.25, 0.3037], ["Se", "2e", 0.1535, 0.25, 0.61], ["Se", "2e", 0.1784, 0.25, 0.9894], ["Se", "2e", 0.6912, 0.25, 0.6427]], "relaxed_in": "r²SCAN+rVV10", "starting_structure": "a calculated one from the Alexandria database"}, "ground_state": {"method": "r²SCAN+rVV10", "program": "dft", "energy_above_hull_meV_per_atom": 38, "magnetic_order": "ferromagnetic", "kind_of_order_is_decided_in_this_method": false}, "notes_on_the_results": {"notes": ["At Sn the calculation gives a contact hyperfine field of −14.0 T, counted as positive along the crystal's net spin moment.", "By Löwdin's projections, Sn's valence shell holds 1.86 s and 1.73 p electrons, of which the p orbital along the axis of Vzz holds 0.63 electrons, and the two across it 0.55 each on average. These counts move charge from anions to cations, so they compare only between sites with like neighbours, and to about 0.03 electron. In our tests an imbalance of under 0.2 electron followed the gradient poorly. In a few test crystals an s electron was worth about +3.6 mm/s of shift, and a p electron −0.4.", "The remaining notes are on the crystal's structure and ground state.", "The magnetic order is undecided, since the states that were compared may fill their orbitals differently.", "An earlier run with moments ended about 21 meV per atom below the ground state that is given, in a state of the electrons that the final runs didn't find again. So the crystal's energy is probably too high by about that, and the differences between its magnetic orders are in doubt."]}, "run_times": {"this_property": ["r²SCAN+rVV10 single point with electric field gradients (10 atoms, 144 k-points, spin-polarised): 61 s on 16 vCPUs (Intel Xeon).", "r²SCAN+rVV10 single point (10 atoms, 144 k-points, spin-polarised): 60 s on 16 vCPUs (Intel Xeon).", "Together these used 32 vCPU-minutes."]}}